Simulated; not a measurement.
{"formula": "V2GeC", "space_group": "P6_3/mmc", "property": "the elastic constants, and the bulk, shear and Young's moduli", "method": {"name": "small strains, starting from the crystal as relaxed in rev-vdW-DF2", "program": "VASP 6.6.1", "run_in": "rev-vdW-DF2", "as_run": ["VASP strained the relaxed crystal, in rev-vdW-DF2."], "in_general": "The cell is strained slightly along each independent direction, its atoms are relaxed, and the elastic constants are read from the stresses, in the ground state's own method and magnetic order. The moduli are Hill's means for a dense polycrystal at 0 K. They say how a perfect crystal gives at first, and nothing of when it yields or breaks. Our DFT code, VASP or ABINIT gives the forces and stresses, and our own scripts fit the constants to them. Outside our DFT code they also relax the atoms, and they correct VASP's stress for its cutoff."}, "notes": ["VASP strained the relaxed crystal, in rev-vdW-DF2."], "values": {"bulk_modulus_in_GPa": 187, "shear_modulus_in_GPa": 104, "Young's_modulus_in_GPa": 264}, "structure": {"cell": {"a": 2.996, "c": 12.103}, "sites": [["V", "4f", "1/3", "2/3", 0.5882], ["Ge", "2c", "1/3", "2/3", 0.25], ["C", "2a", 0, 0, 0]], "relaxed_in": "rev-vdW-DF2", "starting_structure": "a calculated one from the Materials Project"}, "notes_on_the_results": {"notes": ["Elastic constants in GPa (atoms relaxed under strains of about 2%, x along a and y in the plane of a and b): C₁₁ = 295, C₁₂ = 126, C₁₃ = 139, C₃₃ = 286, C₄₄ = 153.", "A polycrystal, by Hill's mean: bulk modulus 187 GPa, shear modulus 104 GPa, Young's modulus 264 GPa, Poisson's ratio 0.27."]}, "run_times": {"this_calculation": ["The learned potential PET-OMat, finite-difference Hessian to precondition DFT's relaxation, 4 runs (8 atoms): 8 s each on 4 vCPUs (Intel Xeon), summing to 32 s.", "VASP, rev-vdW-DF2 relaxation in a fixed cell for the elastic constants, 4 runs (8 atoms, 3,174 k-points, 3 steps): 6.9 to 58 min each on 16 vCPUs, summing to 2.1 h.", "Together these used 34 vCPU-hours."]}}